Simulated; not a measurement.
{"formula": "Ag2CuAuF6", "space_group": "P-1", "property": "orbital make-up of the electronic states", "method": {"name": "r²SCAN, with Löwdin's projections of the states", "program": "our DFT code", "known_error": "In our tests on 61 crystals, our DFT code and VASP agreed within 0.05 eV on a centre and 1 point on a share nine times in ten, but another choice of orbitals often changes a share by 10 to 60% of itself, and typically moves a centre by 0.1 eV, or by 0.3 for an early metal's d and 0.7 for a metal's p."}, "notes": ["Our DFT code projects the states on free atoms' orbitals, made orthogonal by Löwdin's method, and our own script averages over energy, so counts and shares are approximate.", "A shell's centre is the mean energy of the middle 80% of its filled states, over all its element's atoms, and its marks are the means around their 10% and 90% points. Its count includes its share of the bonds, so a formally empty shell has one too.", "What a shell has below the lowest energy that is counted, as in the 2s bands of N, O and F, is left out, so its count can be short.", "Energies are from the valence-band top, and states are counted down to −12 eV. A shell may have gaps between its marks, so its centre is a mean and needn't be a level. Weight in a distant band can pull a mark far out, and the centre too.", "The shares of the highest filled and the lowest empty state are means over any states that are degenerate with them. Those within 0.3 eV can differ, since a flatter band nearby can outweigh that state.", "The rest of the states lies in shells that aren't named, such as most elements' outer s, or in no orbital, as between the atoms. Most metals' empty p shells aren't projected on, so their neighbours' counts and shares take in part of that weight.", "These states are calculated without spin–orbit coupling, which would split Au 5d.", "The remaining notes are on the crystal's structure and ground state.", "r²SCAN can choose the wrong magnetic order, or give one to a crystal that really has none."], "caution": "The crystal's structure or ground state is in some doubt; see the notes after the results.", "values": {"filled_shells": {"Ag 4d": {"electrons_per_atom": 9.9, "centre_eV": -1.64, "lower_mark_eV": -3.4, "upper_mark_eV": -0.8}, "Cu 3d": {"electrons_per_atom": 9.1, "centre_eV": -2.06, "lower_mark_eV": -5.3, "upper_mark_eV": -0.7}, "Au 5d": {"electrons_per_atom": 9.2, "centre_eV": -3.3, "lower_mark_eV": -6.2, "upper_mark_eV": -1.3}, "F 2p": {"electrons_per_atom": 5.7, "centre_eV": -4.45, "lower_mark_eV": -6.3, "upper_mark_eV": -1.7}}, "shares_within_0.3_eV_of_the_valence_band_top_percent": {"Cu 3d": 38, "F 2p": 28, "Au 5d": 18, "Ag 4d": 12, "the rest": 4}, "shares_within_0.3_eV_of_the_conduction_band_bottom_percent": {"Au 5d": 54, "F 2p": 34, "Cu 3d": 5, "Ag 4d": 2, "the rest": 5}, "shares_of_the_highest_filled_state_percent": {"Cu 3d": 43, "F 2p": 28, "Au 5d": 16, "Ag 4d": 9, "the rest": 4}, "shares_of_the_lowest_empty_state_percent": {"Au 5d": 59, "F 2p": 33, "Ag 4d": 2, "the rest": 6}}, "structure": {"cell": {"a": 5.114, "b": 5.665, "c": 5.63, "alpha": 116.84, "beta": 89.62, "gamma": 108.71}, "sites": [["Ag", "2i", 0.3011, 0.4908, 0.7092], ["Cu", "1a", 0, 0, 0], ["Au", "1f", 0.5, 0, 0.5], ["F", "2i", 0.1156, 0.8016, 0.5841], ["F", "2i", 0.2548, 0.3573, 0.0796], ["F", "2i", 0.2859, 0.9154, 0.1352]], "relaxed_in": "r²SCAN", "starting_structure": "a calculated one from the Alexandria database"}, "ground_state": {"method": "r²SCAN", "program": "our DFT code", "energy_above_hull_meV_per_atom": 68, "magnetic_order": "antiferromagnetic"}, "notes_on_the_results": {"notes": ["The remaining notes are on the crystal's structure and ground state.", "Without a U, the gap in r²SCAN of a compound with moments on an open d shell can be several times too narrow."]}, "run_times": {"this_property": ["Our DFT code, r²SCAN single point with density of states (20 atoms, 100 k-points, 720-point k-mesh for the density of states, spin-polarised): 2.5 min on 16 vCPUs (AMD EPYC)."]}}